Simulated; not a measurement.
{"formula": "RhSnSbO6", "space_group": "P4_2nm", "property": "Seebeck coefficient against doping and temperature", "of": {"carriers": "electrons"}, "method": {"name": "Boltzmann equation at a constant relaxation time, on HSE06's bands with spin–orbit coupling, as our own script fitted them to its levels and r²SCAN's", "program": "The DFT code and BoltzTraP2 26.3.1", "known_error": "In our only tests with gaps over 1 eV in r²SCAN, on three oxides and TiCoSb, whose gaps reach 2.2 eV, it fell short of all 14 measured coefficients, typically by a third. Our checks add no k-points between the lines that a note describes, so a value can occasionally be off by several times what they show, above all where many bands cross near an edge, as in a supercell."}, "notes": ["Each mass is that of one parabolic band with as many electrons and the same conductivity or Seebeck coefficient.", "The values without an axis are for grains of all orientations side by side.", "While one sign of carrier conducts, the coefficient depends on how the relaxation time changes with energy, and not on its length. The second set of values has scattering in proportion to the density of states, which in doped crystals missed measurements by more, nearly always falling short, and sometimes had the wrong sign.", "Doping only moves the Fermi level in the static crystal's bands, which is crude at 10²¹ per cm³. Phonon drag and polarons are left out, and whether the crystal can be so doped or so heated isn't calculated.", "The remaining notes are on the crystal's structure and ground state.", "In our tests on compounds of Rh, Ir, Pd, Pt or Au with oxygen or a halogen, the gap in r²SCAN was typically 30 to 50% narrower than HSE06's, which may itself be too wide."], "values": {"net_doping_per_cm3": [1e+18, 1e+19, 1e+20, 1e+21], "seebeck_coefficient_microvolt_per_K": {"300 K": [-353, -169, -65, -40], "600 K": [-461, -270, -131, -71], "900 K": [-548, -355, -194, -96]}, "seebeck_coefficient_with_scattering_by_density_of_states_microvolt_per_K": {"300 K": [-306, -126, 5, -16], "600 K": [-388, -196, -32, -22], "900 K": [-445, -250, -75, -25]}, "seebeck_coefficient_by_axis_microvolt_per_K": {"a": {"300 K": [-353, -169, -68, -45], "600 K": [-465, -275, -140, -79], "900 K": [-560, -366, -207, -106]}, "c": {"300 K": [-354, -169, -58, -16], "600 K": [-453, -261, -112, -35], "900 K": [-523, -328, -160, -52]}}, "conductivity_over_relaxation_time_1e18_per_ohm_m_s": {"300 K": [0.082, 0.8, 7.0, 41], "600 K": [0.075, 0.74, 6.4, 41], "900 K": [0.065, 0.64, 5.7, 40]}, "conductivity_over_relaxation_time_by_axis_1e18_per_ohm_m_s": {"a": {"300 K": [0.08, 0.79, 7.0, 50], "600 K": [0.075, 0.74, 6.6, 50], "900 K": [0.067, 0.66, 6.1, 49]}, "c": {"300 K": [0.084, 0.83, 7.0, 23], "600 K": [0.076, 0.75, 6.0, 23], "900 K": [0.061, 0.6, 5.0, 21]}}, "fermi_level_above_the_conduction_band_bottom_eV": {"300 K": [-0.04, 0.04, 0.2, 0.47], "600 K": [-0.14, -0.01, 0.17, 0.46], "900 K": [-0.27, -0.09, 0.12, 0.44]}, "conductivity_mass_in_electron_masses": {"300 K": [0.35, 0.35, 0.4, 0.69], "600 K": [0.38, 0.38, 0.44, 0.69], "900 K": [0.43, 0.44, 0.49, 0.71]}, "seebeck_mass_in_electron_masses": {"300 K": [0.33, 0.34, 0.48, 1.3], "600 K": [0.39, 0.4, 0.55, 1.2], "900 K": [0.51, 0.52, 0.65, 1.1]}, "highest_power_factor_over_relaxation_time_1e10_W_per_m_K2_s": {"300 K": 6.5, "600 K": 21, "900 K": 37}, "doping_at_that_power_factor_per_cm3": {"300 K": 1e+21, "600 K": 1e+21, "900 K": 9e+20}, "seebeck_coefficient_at_that_power_factor_microvolt_per_K": {"300 K": -40, "600 K": -71, "900 K": -101}, "with_a_coefficient_of_at_least_100_microvolt_per_K": {"highest_power_factor_over_relaxation_time_1e10_W_per_m_K2_s": {"300 K": 2.4, "600 K": 15}, "doping_at_that_power_factor_per_cm3": {"300 K": 2e+19, "600 K": 3e+20}, "seebeck_coefficient_at_that_power_factor_microvolt_per_K": {"300 K": -124, "600 K": -100}}, "gap_of_these_bands_eV": 2.65}, "structure": {"cell": {"a": 4.673, "c": 9.451}, "sites": [["Rh", "2a", 0, 0, 0], ["Sn", "2a", 0, 0, 0.3331], ["Sb", "2a", 0, 0, 0.6657], ["O", "4c", 0.1891, 0.1891, 0.8299], ["O", "4c", 0.193, 0.193, 0.5037], ["O", "4c", 0.1972, 0.1972, 0.1659]], "relaxed_in": "r²SCAN", "starting_structure": "a calculated one from the Alexandria database"}, "ground_state": {"method": "r²SCAN", "program": "dft", "energy_above_hull_meV_per_atom": 2, "magnetic_order": "none"}, "notes_on_the_results": {"notes": ["The bands are r²SCAN's, corrected by a fit to HSE06's own levels at 36 k-points. Near the edges the fit misses a point that is left out of it by about 4 meV, on average.", "The bands have a gap of 2.65 eV, against a gap of 1.31 eV in r²SCAN with spin–orbit coupling.", "Within 0.3 eV of their bottom, the conduction bands have minima at Γ (one valley) and at A (one valley, 0.20 eV higher). Valleys with a barrier of under 15 meV between them count as one. Where two bands cross, the interpolation can make the crossing look like a valley.", "The sums count the calculated bands' states within 1.2 eV of the band edges, with BoltzTraP2's limit on the Fermi function's argument (fd._FD_XMAX) set to 60. For the second set, our script finds the mean squared velocity at each energy in bins of 0.005 meV, on up to eight randomly shifted k-meshes.", "BoltzTraP2 interpolated the bands from 262 k-points that symmetry leaves distinct, and misses further points near the edges by about 1 meV. The crystal's lattice planes lie up to 9.5 Å apart, so each k-point near a band edge was put on a line of 12 across the zone, at right angles to those planes. As a check, the sums were repeated with lines of half as many, and with a Fourier series that is smoother from one line to the next, each time with other random shifts. That changes the given tables of Seebeck coefficients and conductivities by 2% or less, with a coefficient's size taken as at least 86 μV/K and at most 500.", "The highest power factor is sought among the dopings of 10¹⁷ to 10²¹ per cm³ that give the coefficient the carriers' own sign, and leave the Fermi level within 0.5 eV of the gap. At 300 and 600 K it is still rising at one of those limits. At 300 and 600 K its coefficient is under 100 μV/K in size, so the carriers' own conduction of heat would leave a poor thermoelectric."]}, "run_times": {"this_property": ["r²SCAN+SOC single point with band energies, 5 runs (18 atoms, 75 k-points): from 10 s (bands at 6 k-points) to 1.8 min (bands at 72 k-points) on 16 vCPUs, summing to 3.4 min.", "Gaussian-process model of a hybrid's correction to the bands, 3 runs: 1 to 2 s each on 4 vCPUs (AMD EPYC), summing to 5 s.", "HSE06+SOC single point with band energies, 2 runs (18 atoms, 16 k-points, light settings): 2.0 min (bands at 12 k-points) and 7.2 min (bands at 18 k-points) on 16 vCPUs.", "r²SCAN+SOC single point with band energies, 2 runs (18 atoms, 75 k-points): 1.8 min (bands at 88 k-points) and 1.9 min (bands at 89 k-points) on 16 vCPUs (Intel Xeon).", "BoltzTraP2, band interpolation and Boltzmann transport, 3 runs (18 atoms, 16 bands): from 30 s to 35 s (both of those: 262 irreducible k-points) on 4 vCPUs (Intel Xeon), summing to 98 s.", "BoltzTraP2, band interpolation and search for valleys (18 atoms, 16 bands, 91 irreducible k-points): 4 s on 4 vCPUs (Intel Xeon).", "Together these used 4.4 vCPU-hours."]}}